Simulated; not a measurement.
{"formula": "NH4KI2", "space_group": "I4_1/amd", "property": "effective masses", "method": {"name": "r²SCAN without spin–orbit coupling or phonons, as the bare bands' conductivity masses, averaged over each edge's carriers at 300 K", "program": "The DFT code and BoltzTraP2 26.3.1", "known_error": "In our tests against HSE06 with spin–orbit coupling, r²SCAN's mean masses were 8% off for the electrons of 12 semiconductors and 13% off for the holes of nine, which were mostly too light."}, "notes": ["A carrier's mass is the harmonic mean over directions.", "The distance to the next band is the least at one k-point, among the states within 0.1 eV of the edge.", "Spin–orbit coupling on its heavy atoms can change the masses markedly.", "Spin–orbit coupling splits a degenerate valence top, and can make the holes' density-of-states mass lighter.", "The remaining notes are on the crystal's structure and ground state.", "The gap in r²SCAN is typically 20 to 30% too narrow, by our tests.", "With spin–orbit coupling a gap in r²SCAN is usually too narrow, so it needn't be nearer the real one than the gap without."], "values": {"electron_mass_mₑ": 0.35, "electron_masses_by_direction_mₑ": {"in the ab plane": 0.36, "along c": 0.35}, "electron_density_of_states_mass_mₑ": 0.35, "effective_density_of_conduction_states_at_300_K_per_cm3": 5.2e+18, "conduction_bottom_at": "Γ", "distance_to_the_next_conduction_band_eV": 1.27, "hole_mass_mₑ": 2.7, "hole_masses_by_direction_mₑ": {"in the ab plane": 2.6, "along c": 2.9}, "hole_density_of_states_mass_mₑ": 4.7, "effective_density_of_valence_states_at_300_K_per_cm3": 2.6e+20, "valence_top_at": "Γ", "distance_to_the_next_valence_band_eV": 0.0}, "structure": {"origin_choice": 2, "cell": {"a": 7.162, "c": 14.474}, "sites": [["K", "4a", 0, 0.75, 0.125], ["N", "4b", 0, 0.25, 0.375], ["H", "16h", 0, 0.1322, 0.4151], ["I", "8e", 0, 0.25, 0.1241]], "relaxed_in": "r²SCAN", "starting_structure": "a calculated one from the Alexandria database"}, "ground_state": {"method": "r²SCAN", "program": "dft", "energy_above_hull_meV_per_atom": 17, "magnetic_order": "none"}, "notes_on_the_results": {"notes": ["Three bands meet at the valence top, to within 5 meV."]}, "run_times": {"this_property": ["r²SCAN single point with band energies, 2 runs (16 atoms, 32 k-points): 12 s (bands at 21 k-points) and 23 s (bands at 20 k-points) on 4 vCPUs (Intel Xeon).", "r²SCAN single point with band energies, 4 runs (16 atoms, 32 k-points): from 7 s (bands at 104 k-points) to 23 s (bands at 320 k-points) on 16 vCPUs, summing to 60 s.", "BoltzTraP2, band interpolation and Boltzmann transport (16 atoms, 10 bands, 223 irreducible k-points): 7 s on 4 vCPUs (AMD EPYC).", "Together these used 19 vCPU-minutes."]}}